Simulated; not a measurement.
{"formula": "K3Tl3PbO8", "space_group": "R-3m", "property": "spin–orbit splittings at the band edges", "method": {"name": "r²SCAN with spin–orbit coupling", "program": "dft", "known_error": "In our tests on 11 semiconductors with no atom heavier than tellurium, r²SCAN's split-off energies were typically 5% under the measured ones (in Carrier and Wei, arXiv:cond-mat/0403409), while its gaps are usually too narrow, and its spin splittings have had only one test against measurement (Sakano et al., arXiv:1205.3005)."}, "notes": ["The bands, and so the gap, were made self-consistent with spin–orbit coupling, with no atom moved.", "The crystal has an inversion, which with time reversal keeps every level twofold, so no band's spins are split.", "Coordinates of k are in the reciprocal axes of the conventional cell.", "The remaining notes are on the crystal's structure and ground state.", "The gap in r²SCAN is typically 20 to 30% too narrow, by our tests."], "values": {"r²SCAN_gap_without_the_coupling_eV": 1.36, "r²SCAN_gap_with_the_coupling_eV": 1.33, "valence_top_at": "zone-boundary point k = (0, 0, 1.5)", "conduction_bottom_at": "Γ", "valence_spin_splitting_meV": 0, "valence_spin_splitting_coefficient_α_eV_Å": 0, "conduction_spin_splitting_meV": 0, "conduction_spin_splitting_coefficient_α_eV_Å": 0}, "structure": {"cell": {"a": 6.807, "c": 18.736}, "sites": [["K", "9d", 0.5, 0, 0.5], ["Tl", "9e", 0.5, 0, 0], ["Pb", "3a", 0, 0, 0], ["O", "6c", 0, 0, 0.2703], ["O", "18h", 0.1591, 0.8409, 0.0621]], "relaxed_in": "r²SCAN", "starting_structure": "a calculated one from the Alexandria database"}, "ground_state": {"method": "r²SCAN", "program": "dft", "energy_above_hull_meV_per_atom": 0, "magnetic_order": "none"}, "notes_on_the_results": {"notes": ["Without the coupling, the valence edge at the zone-boundary point k = (0, 0, 1.5) has three levels within 17 meV. With it, the second pair of levels there lies 24 meV lower than the first, and the third 81 meV lower. The closest fit to one threefold level has a split-off energy of 68 meV. That doesn't count as a value, since without the coupling another level lies only 95 meV beyond them, and may be among those pairs.", "Without the coupling, the conduction edge isn't a threefold level that lies clear of the other bands, so it gets no split-off energy."]}, "run_times": {"this_property": ["r²SCAN+SOC single point with band energies (15 atoms, 50 k-points, with a search for the band edges over many further k-points): 24 s on 16 vCPUs (Intel Xeon)."]}}